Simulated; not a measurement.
{"formula": "Mg4Ag5Ga2", "space_group": "C2/m", "property": "plasma frequency and Fermi velocity", "method": {"name": "r²SCAN", "program": "The DFT code and BoltzTraP2 26.3.1", "known_error": "In our tests on 28 metals, its plasma frequencies missed the measured ones by 13% in the median and were mostly too high, most of all in the magnets Fe and FeSn, at 1.7 and 2.6 times the measured."}, "notes": ["BoltzTraP2 interpolated the bands from 2100 irreducible k-points. The sums over the Fermi surface are at 300 K, without spin–orbit coupling. The plasma frequency is Drude's, unscreened. All electrons are taken to have one mean free path λ, which isn't calculated. Correlations that make electrons heavier are left out."], "values": {"plasma_frequency_eV": 6.09, "rms_fermi_velocity_1e5_m_per_s": 9.83, "resistivity_times_mean_free_path_1e-16_ohm_m2": 13.9, "lowest_plasma_frequency_eV": 5.77, "highest_plasma_frequency_eV": 6.28, "resistivity_times_mean_free_path_along_best_axis_1e-16_ohm_m2": 13.2, "resistivity_times_mean_free_path_along_worst_axis_1e-16_ohm_m2": 14.8}, "structure": {"cell": {"a": 10.101, "b": 4.674, "c": 8.309, "beta": 91.05}, "sites": [["Mg", "4i", 0.1651, 0, 0.2746], ["Mg", "4i", 0.4585, 0, 0.185], ["Ag", "2a", 0, 0, 0], ["Ag", "4i", 0.2774, 0, 0.9118], ["Ag", "4i", 0.3613, 0, 0.5253], ["Ga", "4i", 0.1141, 0, 0.6429]], "relaxed_in": "r²SCAN", "starting_structure": "a calculated one from the Alexandria database"}, "ground_state": {"method": "r²SCAN", "program": "dft", "energy_above_hull_meV_per_atom": 46, "magnetic_order": "none"}, "notes_on_the_results": {"notes": ["The plasma frequency is 6.28 eV along b, 6.20 at 20° from c and 5.77 at 20° from the normal to the bc plane, with a root mean square of 6.09. On their own k-mesh, these sums have 0.26 states per eV and atom at the Fermi level.", "The resistivity times λ is 13.2 × 10⁻¹⁶ Ω m² along b, 13.9 at 22° from [10−1] and 14.8 at 11° from [101], with a harmonic mean of 13.9."]}, "run_times": {"this_property": ["r²SCAN single point with band energies, 8 runs (11 atoms, 240 k-points): from 10 s (bands at 105 k-points) to 30 s (bands at 1,050 k-points) on 16 vCPUs (AMD EPYC), summing to 2.7 min.", "BoltzTraP2, band interpolation and Boltzmann transport, 4 runs (11 atoms, 7 bands): from 12 s (296 irreducible k-points) to 31 s (2,100 irreducible k-points) on 4 vCPUs (AMD EPYC), summing to 74 s.", "Together these used 48 vCPU-minutes."]}}